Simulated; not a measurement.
{"formula": "Ni9CuZn2", "space_group": "P4/mmm", "property": "relaxed structure and formation energy", "method": {"name": "r²SCAN", "program": "dft", "known_error": "On magnetic metals in our tests, it missed measured formation enthalpies by 0.08 eV per atom and volumes by 2% on average. Its competing phases and elements may have used any of our builds. Put on one zero, their energies agreed within 0.13 meV per atom in nine of ten, but about one magnetic run in fifty ended in another state."}, "notes": ["A learned potential took the relaxation's first steps, and DFT finished it. No distortion of lower symmetry was looked for, except any that an order of spins or orbitals brings, so the crystal may be unstable against one.", "The hull is built from a list of measured and predicted phases of these elements, in the same method. Most of those were relaxed by a learned potential and then loosely by DFT, which in a few left the potential's cell as it was.", "In our tests the cohesive energies of 22 transition metals missed by 0.4 eV per atom on average, and a compound carries its elements' errors in proportion.", "The states at the Fermi level are averaged over about 0.1 eV.", "A label such as Ni1 counts that element's sites, in the structure's order.", "The formation energy is relative to ferromagnetic fcc Ni, fcc Cu and hcp Zn.", "Our list of phases has no other structure of this formula, so none was compared.", "r²SCAN can give a metal moments that are too large, or that the real one lacks, and can choose the wrong order."], "structure": {"cell": {"a": 3.521, "c": 10.552}, "sites": [["Ni", "1a", 0, 0, 0], ["Ni", "2e", 0, 0.5, 0.5], ["Ni", "2g", 0, 0, 0.3321], ["Ni", "4i", 0, 0.5, 0.1642], ["Cu", "1c", 0.5, 0.5, 0], ["Zn", "2h", 0.5, 0.5, 0.3323]], "relaxed_in": "r²SCAN", "before_relaxation": {"source": "a calculated one from the Alexandria database", "space_group": "P4/mmm", "cell": {"a": 3.566, "c": 10.687}, "sites": [["Ni", "1a", 0, 0, 0], ["Ni", "2e", 0, 0.5, 0.5], ["Ni", "2g", 0, 0, 0.3321], ["Ni", "4i", 0, 0.5, 0.1641], ["Cu", "1c", 0.5, 0.5, 0], ["Zn", "2h", 0.5, 0.5, 0.3322]]}}, "values": {"formation_energy_eV_per_atom": -0.052, "energy_above_hull_meV_per_atom": 33, "cohesive_energy_eV_per_atom": 4.11, "band_gap_eV": 0.0, "states_at_fermi_level_per_eV_per_atom": 0.69, "unenhanced_sommerfeld_coefficient_mJ_per_K2_per_mol_of_atoms": 1.63, "density_g_per_cm3": 9.17, "volume_Å3_per_atom": 10.9, "magnetic_order": "ferromagnetic", "kind_of_order_is_decided_in_this_method": true, "net_moment_μB_per_formula_unit": 4.63, "dimensions_of_bonding": 3, "is_polar": false, "nearest_neighbours_Å": {"Ni–Cu": 2.47, "Ni–Ni": 2.47, "Ni–Zn": 2.49}, "neighbours": {"Ni1": "8 Ni at 2.47 Å and 4 Cu at 2.49 Å [cuboctahedron]", "Ni2": "8 Ni (4 at 2.49 and 4 at 2.50 Å) and 4 Zn at 2.50 Å [cuboctahedron]", "Ni3": "4 Zn at 2.49 Å and 8 Ni at 2.50 Å [cuboctahedron]", "Ni4": "8 Ni (2 at 2.47, 4 at 2.49 and 2 at 2.50 Å), 2 Cu at 2.47 Å and 2 Zn at 2.50 Å [cuboctahedron]", "Cu": "12 Ni (8 at 2.47 and 4 at 2.49 Å) [cuboctahedron]", "Zn": "12 Ni (4 at 2.49 and 8 at 2.50 Å) [cuboctahedron]"}, "shortest_distances_of_other_pairs_Å": {"Cu–Zn": 3.51, "Cu–Cu": 3.52, "Zn–Zn": 3.52}, "lowest_mixture_of_other_formulas": [{"formula": "Ni", "share_of_atoms": 0.583}, {"formula": "NiZn", "space_group": "P4/mmm", "share_of_atoms": 0.333, "formation_energy_eV_per_atom": -0.254, "structure_is_from": "the Materials Project"}, {"formula": "Cu", "share_of_atoms": 0.083}], "energy_above_that_mixture_meV_per_atom": 33}, "notes_on_the_results": {"notes": ["The relaxed crystal is itself among the listed phases, one from Alexandria."]}, "run_times": {"relaxation_and_ground_state": ["The learned potential PET-OMat, first guess at the structure, which DFT may not use (12 atoms): 7 s on 4 vCPUs (Intel Xeon).", "r²SCAN single point, 12 runs (12 atoms): from 11 s (256 k-points, light settings) to 61 s (256 k-points, spin-polarised, light settings) on 4 vCPUs (AMD EPYC), summing to 5.0 min.", "r²SCAN single point, 5 runs (spin-polarised): from 16 s (12 atoms, 726 k-points) to 90 s (24 atoms, 128 k-points, light settings) on 16 vCPUs (AMD EPYC), summing to 3.2 min.", "r²SCAN relaxation, 2 runs (12 atoms, 288 k-points, spin-polarised): 15 s (4 steps) and 18 s (5 steps) on 16 vCPUs (AMD EPYC).", "r²SCAN single point, 6 runs (24 atoms, 128 k-points, spin-polarised, light settings): 77 s to 7.5 min each on 16 vCPUs (AMD EPYC), summing to 28 min.", "r²SCAN single point with band energies (12 atoms, 726 k-points, bands at 164 k-points, spin-polarised): 26 s on 16 vCPUs (AMD EPYC).", "Together these used 9.0 vCPU-hours."]}}